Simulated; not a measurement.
{"formula": "Mg4Pd3In", "space_group": "P4/mmm", "property": "relaxed structure and formation energy", "method": {"name": "r²SCAN", "program": "dft", "known_error": "On alloys and other crystals with few anions or none in our tests, it missed measured formation enthalpies by 0.05 eV per atom and volumes by 1.5% on average. Its competing phases and elements may have used any of our builds. Put on one zero, their energies agreed within 0.13 meV per atom in nine of ten, but about one magnetic run in fifty ended in another state."}, "notes": ["A learned potential took the relaxation's first steps, and DFT finished it. No distortion of lower symmetry was looked for, except any that an order of spins or orbitals brings, so the crystal may be unstable against one.", "The hull is built from a list of measured and predicted phases of these elements, in the same method. Most of those were relaxed by a learned potential and then loosely by DFT, which in a few left the potential's cell as it was.", "In our tests the cohesive energies of 22 transition metals missed by 0.4 eV per atom on average, and a compound carries its elements' errors in proportion.", "The states at the Fermi level are averaged over about 0.1 eV.", "A label such as Pd1 counts that element's sites, in the structure's order.", "The formation energy is relative to hcp Mg, fcc Pd (ferromagnetic in r²SCAN, unlike the real metal; the moments lower that metal by about 10 meV per Pd atom) and tetragonal In.", "Our list of phases has no other structure of this formula, so none was compared."], "values": {"formation_energy_eV_per_atom": -0.57, "energy_above_hull_meV_per_atom": 19, "cohesive_energy_eV_per_atom": 3.26, "band_gap_eV": 0.0, "states_at_fermi_level_per_eV_per_atom": 0.32, "unenhanced_sommerfeld_coefficient_mJ_per_K2_per_mol_of_atoms": 0.76, "density_g_per_cm3": 6.44, "volume_Å3_per_atom": 17.13, "magnetic_order": "none", "dimensions_of_bonding": 3, "is_polar": false, "nearest_neighbours_Å": {"Mg–Pd": 2.72, "Mg–In": 2.92}, "neighbours": {"Mg": "6 Pd (4 at 2.72 and 2 at 2.92 Å), 2 In at 2.92 Å and 5 Mg (4 at 3.13 and 1 at 3.17 Å)", "Pd1": "8 Mg at 2.72 Å and 4 Pd at 3.13 Å", "Pd2": "8 Mg at 2.92 Å and 4 In at 3.13 Å", "Pd3": "8 Mg at 2.72 Å and 4 Pd at 3.13 Å", "In": "8 Mg at 2.92 Å and 4 Pd at 3.13 Å"}, "lowest_mixture_of_other_formulas": [{"formula": "MgPd", "space_group": "Pm-3m", "share_of_atoms": 0.5, "formation_energy_eV_per_atom": -0.717, "structure_is_from": "the Materials Project"}, {"formula": "Mg2PdIn", "space_group": "P4/mmm", "share_of_atoms": 0.5, "formation_energy_eV_per_atom": -0.461, "structure_is_from": "Alexandria"}], "energy_above_that_mixture_meV_per_atom": 19}, "structure": {"cell": {"a": 4.433, "c": 6.971}, "sites": [["Mg", "4i", 0, 0.5, 0.2273], ["Pd", "1a", 0, 0, 0], ["Pd", "1b", 0, 0, 0.5], ["Pd", "1c", 0.5, 0.5, 0], ["In", "1d", 0.5, 0.5, 0.5]], "relaxed_in": "r²SCAN", "before_relaxation": {"source": "a calculated one from the Alexandria database", "space_group": "P4/mmm", "cell": {"a": 4.336, "c": 7.509}, "sites": [["Mg", "4i", 0, 0.5, 0.224], ["Pd", "1a", 0, 0, 0], ["Pd", "1b", 0, 0, 0.5], ["Pd", "1c", 0.5, 0.5, 0], ["In", "1d", 0.5, 0.5, 0.5]]}}, "notes_on_the_results": {"notes": ["No lower state came from starting with parallel spins."]}, "run_times": {"relaxation_and_ground_state": ["The learned potential PET-MAD, first guess at the structure, which DFT may not use (8 atoms): 15 s on 4 vCPUs (AMD EPYC).", "r²SCAN single point, 5 runs (8 atoms): from 7 s (256 k-points, light settings) to 13 s (256 k-points, spin-polarised, light settings) on 4 vCPUs (AMD EPYC), summing to 52 s.", "r²SCAN relaxation (8 atoms, 294 k-points, 5 steps): 15 s on 4 vCPUs (AMD EPYC).", "r²SCAN single point with band energies (8 atoms, 384 k-points, bands at 165 k-points): 13 s on 4 vCPUs (AMD EPYC).", "Together these used 6.3 vCPU-minutes."]}}